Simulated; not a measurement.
{"material": "amorphous SiO₂/largely crystalline HfO₂ with an oxide layer of 75% Ce and 25% Sr", "family": "dipole layers between amorphous silica and largely crystalline hafnia", "design": {"dopant": "Sr", "codopant": "Ce", "share": 75}, "added_cations_1e14_per_cm2": {"Ce": 5.44, "Sr": 1.81}, "method": "Learned potentials made this structure. NEP89 quenched the two films, and PET-MAD relaxed them, and then, with every mass set to 25 u, melted the middle of the stack at 5000 K, held it at 3200 K for 4.5 ps, cooled it to 1400 K in 9 ps and then to 100 K, and relaxed it. r²SCAN at 500 eV (PAW, Γ point, dipole correction) then relaxed it for up to 12 steps, towards 0.12 eV/Å. Atoms tagged 0 stayed where the potentials put them, and those tagged 2 moved as one body. The undoped stacks' and crystalline oxides' values were calculated beforehand in the DFT code, with the same PAW files. A threshold shift is the vacuum step of a blank, which is the same stack with a layer of HfO₂, less this stack's.", "check_against_measurements": "This method missed its check: for six elements, differences between mean shifts were 0.32 V off, where 0.25 was allowed and predicting no change gives 0.44. That supports a large change's direction, and not its size. The other quantities are unchecked. No measured shift was compared for Ce. Measured with Sr alone, in other stacks: the most negative of five caps of unknown dose (Kirsch et al., Applied Physics Letters, 2008), whose shifts were 0.25 to 0.6 V in size (Sivasubramani et al., VLSI Symposium 2007).", "limits": "There is no silicon channel, gate metal or fixed charge, and the layer was put at the interface by hand. The potentials have no explicit long-range electrostatics. PET-MAD's energies favour large dipoles more than r²SCAN's do, so it probably exaggerates differences between layers. The slab's free faces can set its gap. The melt's height is fixed by an assumed volume for each oxide, which the added thickness mostly repeats.", "note": "This is one small glass. Its step scatters from glass to glass by 0.6 to 1.2 V, depending on the layer, so only the mean of many is a prediction. A state's shares are as the DFT code divides it among the atoms, and another division would give other shares.", "zero_of_the_shifts": "The blank only adds HfO₂ to HfO₂, which should shift nothing, yet its vacuum step lies 0.26 ± 0.05 V from that of the stack with no layer, for an unknown cause. So the zero of these shifts is unsure by about that much, and those from the blank were mostly more negative than the measured ones.", "threshold_shift_of_all_cells_V": {"mean": -0.599, "standard_error": 0.063, "cells": 122, "mean_from_the_stack_with_no_layer": -0.347}, "r2SCAN": {"vacuum_step_hafnia_less_silica_eV": -1.894, "slab_gap_eV": 1.433, "highest_filled_state_shares": {"O": 0.95, "Si": 0.0, "Hf": 0.04, "Ce": 0.0, "Sr": 0.0}, "lowest_empty_state_shares": {"O": 0.04, "Si": 0.0, "Hf": 0.0, "Ce": 0.96, "Sr": 0.0}, "threshold_shift_V": 0.432, "largest_force_left_eV_per_angstrom": 0.071, "dopants": {"Ce": {"effective_coordination_number": 4.69, "oxygen_bond_angstrom": 2.219, "share_of_its_oxygens_on_Si": 0.42, "share_of_its_oxygens_on_Hf": 0.54}, "Sr": {"effective_coordination_number": 6.41, "oxygen_bond_angstrom": 2.592, "share_of_its_oxygens_on_Si": 0.54, "share_of_its_oxygens_on_Hf": 0.54}}, "Si_O_Si_bridges": 39, "oxygens_on_one_Si": 18, "O_O_bonds": 0}, "structure_from_the_learned_potentials": {"cell_angstrom": [10.5, 10.5, 30.0], "elements": "O Si O O O O O O O O O O O Si Si Si O O Si Si O O O O Si Si O Si Si O Si O Si O O O O Si O Si Si O O O Si O O O O O Si O O O O O O O Si O Si O Si O O Si Si Si Si O O O Hf O O Hf Hf O O O O O O O O O O O O Hf O O O Hf O Hf O O O O O O Hf O Hf O O Hf Hf Hf O O Hf O O O Hf Hf O O O O Hf O Hf Hf O Hf O Hf O Hf O O Hf Hf O O O Hf O O O Hf O Ce Ce Sr O O O Sr O O O O O Ce O O Ce Ce O O O Ce", "tags": "0110011100010000110011011111000110010011100000101001011000011110001100111112112222211121222111121121222111221121222211221121212211222112221112121111111111111111111111", "positions_angstrom": [[9.02, 7.674, 6.364], [6.687, 10.472, 11.955], [3.032, 7.006, 11.257], [6.569, 7.898, 8.974], [5.704, 0.952, 8.015], [10.078, 10.187, 11.352], [5.019, 6.411, 13.047], [1.241, 8.638, 12.566], [7.184, 9.766, 6.426], [5.627, 4.313, 5.798], [6.888, 3.154, 7.682], [2.758, 1.668, 10.012], [9.786, 10.264, 6.323], [10.114, 6.482, 6.702], [3.222, 9.884, 6.644], [6.782, 3.162, 6.054], [0.396, 4.867, 12.794], [8.056, 3.844, 18.936], [4.653, 4.762, 7.063], [9.652, 3.538, 6.338], [5.683, 5.967, 10.631], [0.523, 7.551, 10.481], [3.261, 10.345, 8.196], [5.611, 2.695, 10.09], [8.121, 8.026, 12.637], [1.849, 6.634, 10.182], [1.927, 9.71, 10.311], [9.888, 8.894, 15.099], [9.175, 4.836, 8.96], [6.327, 1.685, 5.564], [5.993, 0.391, 6.491], [7.03, 10.12, 10.393], [0.695, 9.051, 11.111], [0.166, 2.249, 6.197], [3.303, 5.57, 6.639], [4.022, 5.98, 19.079], [5.41, 5.811, 8.029], [2.508, 6.942, 7.056], [2.667, 2.219, 18.83], [3.543, 6.939, 12.801], [7.718, 8.835, 9.7], [2.224, 7.022, 8.648], [3.272, 8.268, 6.563], [9.987, 6.098, 8.294], [8.67, 9.215, 6.854], [1.891, 0.118, 6.022], [6.876, 9.083, 12.848], [4.352, 3.371, 7.9], [2.545, 6.034, 13.708], [10.084, 5.055, 5.891], [0.534, 0.724, 6.726], [9.557, 4.455, 10.478], [1.067, 7.062, 6.344], [2.437, 3.344, 13.772], [9.347, 7.826, 16.141], [8.748, 9.251, 8.476], [8.274, 3.358, 5.482], [9.363, 3.619, 7.921], [5.638, 2.512, 8.488], [0.498, 2.601, 11.582], [4.894, 3.685, 16.495], [9.488, 10.426, 15.397], [0.425, 4.187, 11.301], [4.597, 10.316, 5.924], [0.81, 0.624, 8.355], [6.348, 6.304, 9.229], [1.606, 4.744, 13.907], [2.096, 9.276, 13.722], [2.168, 0.381, 9.245], [7.698, 5.417, 9.224], [9.348, 8.594, 13.576], [1.563, 5.022, 10.44], [2.484, 9.354, 16.9], [0.204, 2.226, 14.89], [0.384, 0.59, 19.962], [2.011, 0.833, 24.085], [4.063, 1.358, 17.769], [6.699, 6.58, 19.297], [3.76, 7.232, 24.517], [3.76, 10.038, 24.458], [7.258, 10.04, 24.465], [7.262, 1.982, 24.516], [3.76, 4.789, 24.463], [3.803, 4.098, 20.919], [7.168, 9.977, 20.635], [1.357, 8.019, 17.885], [9.0, 4.836, 22.509], [1.216, 5.752, 19.764], [9.009, 7.557, 22.701], [9.009, 0.835, 24.088], [5.509, 10.084, 22.504], [5.758, 2.31, 16.288], [3.725, 7.808, 20.851], [2.217, 1.797, 15.157], [0.052, 8.662, 20.898], [2.01, 6.083, 24.09], [0.834, 4.973, 15.315], [7.703, 5.696, 16.263], [8.999, 10.084, 22.503], [7.776, 6.566, 13.224], [7.258, 4.791, 24.471], [5.509, 4.835, 22.508], [5.511, 0.834, 24.089], [5.334, 3.667, 18.145], [7.21, 2.371, 17.865], [6.433, 8.292, 17.341], [3.76, 1.98, 24.515], [0.261, 3.42, 22.989], [0.203, 7.512, 19.318], [2.894, 5.912, 20.776], [2.008, 4.831, 22.507], [9.495, 6.041, 18.649], [3.762, 8.669, 22.986], [2.011, 2.305, 22.698], [5.51, 7.556, 22.704], [2.007, 10.08, 22.502], [5.786, 1.006, 20.835], [8.041, 7.138, 17.62], [0.258, 10.039, 24.455], [0.261, 7.232, 24.515], [5.813, 1.067, 18.777], [0.466, 3.22, 20.834], [0.261, 8.668, 22.985], [9.059, 8.634, 18.794], [7.26, 3.425, 22.992], [9.964, 1.453, 16.771], [7.262, 7.233, 24.518], [3.761, 3.42, 22.989], [3.62, 0.398, 15.97], [10.019, 4.146, 19.279], [0.262, 1.98, 24.514], [9.009, 6.086, 24.092], [5.512, 2.307, 22.703], [5.136, 3.544, 12.728], [9.134, 10.139, 20.099], [5.511, 6.084, 24.093], [9.01, 2.308, 22.701], [0.259, 4.79, 24.46], [3.787, 7.853, 16.787], [1.912, 1.658, 20.502], [0.136, 3.215, 17.751], [2.01, 7.554, 22.7], [1.323, 0.702, 16.768], [7.26, 8.674, 22.989], [3.353, 3.035, 16.44], [4.025, 2.205, 11.613], [9.065, 4.555, 15.066], [5.655, 7.312, 15.167], [8.35, 7.992, 10.995], [5.182, 0.506, 12.105], [3.548, 9.981, 18.466], [2.536, 5.692, 17.021], [1.158, 8.877, 15.075], [8.244, 3.761, 13.422], [3.843, 1.085, 20.934], [6.794, 2.803, 20.832], [3.486, 8.417, 13.65], [6.587, 4.895, 12.198], [8.659, 0.972, 18.364], [4.811, 5.137, 15.925], [4.926, 8.057, 18.843], [9.82, 1.266, 12.867], [8.398, 2.687, 16.277], [7.795, 1.043, 12.492], [2.16, 0.399, 13.63], [5.907, 4.717, 19.978]]}, "structure_after_r2SCAN": {"cell_angstrom": [10.5, 10.5, 30.0], "elements": "O Si O O O O O O O O O O O Si Si Si O O Si Si O O O O Si Si O Si Si O Si O Si O O O O Si O Si Si O O O Si O O O O O Si O O O O O O O Si O Si O Si O O Si Si Si Si O O O Hf O O Hf Hf O O O O O O O O O O O O Hf O O O Hf O Hf O O O O O O Hf O Hf O O Hf Hf Hf O O Hf O O O Hf Hf O O O O Hf O Hf Hf O Hf O Hf O Hf O O Hf Hf O O O Hf O O O Hf O Ce Ce Sr O O O Sr O O O O O Ce O O Ce Ce O O O Ce", "tags": "0110011100010000110011011111000110010011100000101001011000011110001100111112112222211121222111121121222111221121222211221121212211222112221112121111111111111111111111", "positions_angstrom": [[9.02, 7.674, 6.364], [6.684, 10.315, 12.001], [3.078, 7.0, 11.211], [6.569, 7.898, 8.974], [5.704, 0.952, 8.015], [10.054, 10.202, 11.405], [5.079, 6.307, 12.98], [1.341, 8.718, 12.533], [7.184, 9.766, 6.426], [5.627, 4.313, 5.798], [6.888, 3.154, 7.682], [2.79, 1.663, 10.005], [9.786, 10.264, 6.323], [10.114, 6.482, 6.702], [3.222, 9.884, 6.644], [6.782, 3.162, 6.054], [0.447, 4.91, 12.753], [8.222, 3.942, 18.704], [4.653, 4.762, 7.063], [9.652, 3.538, 6.338], [5.664, 5.916, 10.606], [0.538, 7.576, 10.513], [3.261, 10.345, 8.196], [5.647, 2.689, 10.1], [8.225, 7.876, 12.574], [1.854, 6.66, 10.176], [1.918, 9.73, 10.31], [10.083, 8.926, 14.924], [9.175, 4.836, 8.96], [6.327, 1.685, 5.564], [5.993, 0.391, 6.491], [7.066, 10.051, 10.438], [0.683, 9.094, 11.121], [0.166, 2.249, 6.197], [3.303, 5.57, 6.639], [4.204, 6.096, 18.871], [5.41, 5.811, 8.029], [2.508, 6.942, 7.056], [2.79, 2.343, 18.676], [3.636, 6.923, 12.73], [7.745, 8.796, 9.691], [2.224, 7.022, 8.648], [3.272, 8.268, 6.563], [9.987, 6.098, 8.294], [8.67, 9.215, 6.854], [1.891, 0.118, 6.022], [6.957, 8.905, 12.858], [4.352, 3.371, 7.9], [2.601, 6.102, 13.683], [10.084, 5.055, 5.891], [0.534, 0.724, 6.726], [9.562, 4.45, 10.474], [1.067, 7.062, 6.344], [2.557, 3.415, 13.628], [9.603, 7.925, 16.061], [8.748, 9.251, 8.476], [8.274, 3.358, 5.482], [9.363, 3.619, 7.921], [5.638, 2.512, 8.488], [0.556, 2.627, 11.546], [5.037, 3.794, 16.326], [9.655, 10.472, 15.12], [0.453, 4.202, 11.264], [4.597, 10.316, 5.924], [0.81, 0.624, 8.355], [6.348, 6.304, 9.229], [1.693, 4.781, 13.828], [2.296, 9.341, 13.603], [2.168, 0.381, 9.245], [7.698, 5.417, 9.224], [9.477, 8.396, 13.493], [1.566, 5.046, 10.404], [2.661, 9.481, 16.774], [0.368, 2.267, 14.718], [0.549, 0.734, 19.803], [2.225, 1.007, 23.904], [4.228, 1.497, 17.671], [6.88, 6.701, 19.099], [3.974, 7.406, 24.335], [3.974, 10.213, 24.276], [7.473, 10.215, 24.284], [7.476, 2.156, 24.334], [3.975, 4.963, 24.281], [4.012, 4.236, 20.732], [7.374, 10.125, 20.475], [1.585, 8.136, 17.788], [9.215, 5.01, 22.328], [1.391, 5.848, 19.583], [9.224, 7.731, 22.52], [9.224, 1.009, 23.906], [5.723, 10.258, 22.322], [5.951, 2.468, 16.065], [3.946, 7.902, 20.656], [2.386, 1.867, 15.02], [0.252, 8.783, 20.712], [2.225, 6.258, 23.908], [0.935, 4.975, 15.246], [7.874, 5.812, 16.064], [9.214, 10.259, 22.322], [7.892, 6.385, 13.121], [7.472, 4.966, 24.289], [5.724, 5.01, 22.327], [5.726, 1.008, 23.907], [5.452, 3.721, 17.983], [7.385, 2.47, 17.639], [6.631, 8.407, 17.134], [3.974, 2.154, 24.334], [0.475, 3.594, 22.808], [0.366, 7.604, 19.152], [3.078, 6.036, 20.572], [2.222, 5.005, 22.325], [9.668, 6.126, 18.453], [3.976, 8.844, 22.805], [2.225, 2.479, 22.516], [5.725, 7.731, 22.522], [2.222, 10.254, 22.321], [5.994, 1.162, 20.666], [8.225, 7.245, 17.442], [0.472, 10.213, 24.273], [0.476, 7.406, 24.334], [6.015, 1.191, 18.612], [0.659, 3.36, 20.657], [0.475, 8.843, 22.804], [9.226, 8.724, 18.635], [7.475, 3.599, 22.811], [10.124, 1.529, 16.579], [7.476, 7.407, 24.336], [3.975, 3.595, 22.808], [3.803, 0.532, 15.875], [10.195, 4.241, 19.081], [0.476, 2.154, 24.333], [9.223, 6.26, 23.911], [5.727, 2.481, 22.522], [5.274, 3.371, 12.757], [9.326, 10.247, 19.916], [5.726, 6.259, 23.912], [9.225, 2.483, 22.52], [0.474, 4.964, 24.279], [3.984, 7.999, 16.618], [2.084, 1.776, 20.362], [0.28, 3.253, 17.587], [2.225, 7.728, 22.518], [1.467, 0.763, 16.598], [7.474, 8.848, 22.808], [3.505, 3.14, 16.279], [4.084, 2.059, 11.615], [9.17, 4.65, 14.836], [5.817, 7.441, 14.969], [8.397, 7.9, 10.937], [5.152, 0.282, 12.102], [3.733, 10.1, 18.336], [2.696, 5.852, 16.811], [1.351, 8.963, 14.965], [8.495, 3.578, 13.213], [4.061, 1.234, 20.728], [6.994, 2.98, 20.655], [3.65, 8.427, 13.518], [6.592, 4.762, 12.079], [8.815, 1.05, 18.146], [4.97, 5.262, 15.792], [5.111, 8.171, 18.636], [9.697, 1.434, 12.83], [8.579, 2.777, 16.048], [7.696, 0.929, 12.598], [2.456, 0.453, 13.514], [6.083, 4.829, 19.779]]}, "run_times": ["melt and quench of 2 cells with the learned potential PET-MAD, 64 runs (166 atoms): 2,033 to 5,588 s each on 4 vCPUs (AMD EPYC, Intel Xeon).", "r²SCAN relaxation, 128 runs (166 atoms): 487 to 14,001 s each on 16 vCPUs (AMD EPYC, Intel Xeon).", "HSE06 single point, 4 runs (166 atoms): 531 to 1,068 s each on 16 vCPUs (AMD EPYC, Intel Xeon)."]}